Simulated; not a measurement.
{"formula": "Ca2IrGa7", "space_group": "P-4m2", "property": "relaxed structure and formation energy", "method": {"name": "r²SCAN", "program": "dft", "known_error": "On alloys and other crystals with few anions or none in our tests, it missed measured formation enthalpies by 0.05 eV per atom and volumes by 1.5% on average. Its competing phases and elements may have used any of our builds. Put on one zero, their energies agreed within 0.13 meV per atom in nine of ten, but about one magnetic run in fifty ended in another state."}, "notes": ["A learned potential took the relaxation's first steps, and DFT finished it. No distortion of lower symmetry was looked for, except any that an order of spins or orbitals brings, so the crystal may be unstable against one.", "The values with spin–orbit coupling rest on a further run, with no atom moved. All the others leave it out.", "The hull is built from a list of measured and predicted phases of these elements, in the same method. Most of those were relaxed by a learned potential and then loosely by DFT, which in a few left the potential's cell as it was.", "In our tests the cohesive energies of 22 transition metals missed by 0.4 eV per atom on average, and a compound carries its elements' errors in proportion.", "The states at the Fermi level are averaged over about 0.1 eV.", "A label such as Ga1 counts that element's sites, in the structure's order.", "The formation energy is relative to fcc Ca, fcc Ir and α-Ga.", "Our list of phases has no other structure of this formula, so none was compared."], "structure": {"cell": {"a": 4.143, "c": 11}, "sites": [["Ca", "2g", 0, 0.5, 0.2406], ["Ir", "1a", 0, 0, 0], ["Ga", "1b", 0.5, 0.5, 0], ["Ga", "1c", 0.5, 0.5, 0.5], ["Ga", "1d", 0, 0, 0.5], ["Ga", "2g", 0, 0.5, 0.6411], ["Ga", "2g", 0, 0.5, 0.8676]], "relaxed_in": "r²SCAN", "before_relaxation": {"source": "a calculated one from the Alexandria database", "space_group": "P-4m2", "cell": {"a": 4.199, "c": 11.09}, "sites": [["Ca", "2g", 0, 0.5, 0.2416], ["Ir", "1a", 0, 0, 0], ["Ga", "1b", 0.5, 0.5, 0], ["Ga", "1c", 0.5, 0.5, 0.5], ["Ga", "1d", 0, 0, 0.5], ["Ga", "2g", 0, 0.5, 0.6407], ["Ga", "2g", 0, 0.5, 0.8678]]}}, "values": {"formation_energy_eV_per_atom": -0.46, "energy_above_hull_meV_per_atom": 94, "cohesive_energy_eV_per_atom": 3.58, "band_gap_eV": 0.0, "states_at_fermi_level_per_eV_per_atom": 0.35, "unenhanced_sommerfeld_coefficient_mJ_per_K2_per_mol_of_atoms": 0.83, "density_g_per_cm3": 6.69, "volume_Å3_per_atom": 18.89, "magnetic_order": "none", "formation_energy_with_spin_orbit_eV_per_atom": -0.457, "band_gap_with_spin_orbit_eV": 0.0, "states_at_fermi_level_with_spin_orbit_per_eV_per_atom": 0.36, "dimensions_of_bonding": 3, "is_polar": false, "nearest_neighbours_Å": {"Ga–Ga": 2.49, "Ir–Ga": 2.53, "Ca–Ga": 3.16}, "neighbours": {"Ca": "14 Ga at 3.16 to 3.53 Å and 2 Ir at 3.36 Å", "Ir": "8 Ga (4 at 2.53 and 4 at 2.93 Å) and 4 Ca at 3.36 Å [distorted cuboctahedron]", "Ga1": "4 Ga at 2.53 Å, 4 Ir at 2.93 Å and 4 Ca at 3.36 Å [distorted cuboctahedron]", "Ga2 and Ga3": "8 Ga (4 at 2.59 and 4 at 2.93 Å) and 4 Ca at 3.53 Å [distorted cuboctahedron]", "Ga4": "5 Ga (1 at 2.49 and 4 at 2.59 Å) and 4 Ca at 3.21 Å", "Ga5": "3 Ga (1 at 2.49 and 2 at 2.53 Å), 2 Ir at 2.53 Å and 4 Ca at 3.16 Å"}, "lowest_mixture_of_other_formulas": [{"formula": "Ca2Ir3Ga9", "space_group": "Cmcm", "share_of_atoms": 0.467, "formation_energy_eV_per_atom": -0.627, "structure_is_by_analogy": true}, {"formula": "CaGa4", "space_group": "I4/mmm", "share_of_atoms": 0.333, "formation_energy_eV_per_atom": -0.422, "structure_is_from": "the Materials Project"}, {"formula": "CaGa2", "space_group": "P6_3/mmc", "share_of_atoms": 0.2, "formation_energy_eV_per_atom": -0.601, "structure_is_from": "the Materials Project"}], "energy_above_that_mixture_meV_per_atom": 94}, "notes_on_the_results": {"notes": ["No lower state came from starting with parallel or opposed spins. The first, coarse run had moments, which died in the relaxation."]}, "run_times": {"relaxation_and_ground_state": ["The learned potential PET-MAD, first guess at the structure, which DFT may not use (10 atoms): 16 s on 4 vCPUs (AMD EPYC).", "r²SCAN single point, 7 runs (10 atoms): from 8 s (196 k-points, light settings) to 20 s (432 k-points) on 4 vCPUs, summing to 1.7 min.", "r²SCAN single point, 3 runs (20 atoms, spin-polarised, light settings): from 11 s (100 k-points) to 13 s (128 k-points) on 16 vCPUs, summing to 35 s.", "r²SCAN relaxation, 2 runs (10 atoms, 196 k-points, spin-polarised, 6 steps): 17 to 19 s each on 16 vCPUs (Intel Xeon).", "r²SCAN single point with band energies (10 atoms, 256 k-points, bands at 115 k-points): 8 s on 16 vCPUs (AMD EPYC).", "r²SCAN single point with density of states (10 atoms, 147 k-points, 1,176-point k-mesh for the density of states): 31 s on 4 vCPUs (Intel Xeon).", "r²SCAN+SOC single point with density of states (10 atoms, 147 k-points, 1,176-point k-mesh for the density of states): 43 s on 16 vCPUs (Intel Xeon).", "Together these used 42 vCPU-minutes."]}}